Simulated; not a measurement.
{"series": "Core levels after a step on several surfaces: SiMe₃(NC₄H₈) binds at X–H and loses Me as CH₄", "what_changes": "the surface", "about": "These values are gathered from the members' own records, and the series may have further members that aren't given here. A pair of members is compared in the methods that have both. The methods disagree on it if two put it in opposite orders, each by more than any stated margin, and it's otherwise too close to tell if one is within that margin. Signs are counted likewise. A percentage is null where the mean size is within the margin. Agreement between methods doesn't show that they're right.", "quantities": [{"quantity": "Si 2p3/2 binding energy from the clean face's vacuum level, in eV", "methods_and_checks": ["Plane-wave PAW DFT in VASP 6.6.1, as the difference of total energies with and without a core hole, corrected on a surface for the hole's periodic images. Each functional takes the same structure, which r²SCAN+rVV10 in our DFT code relaxed, mostly from a learned potential's proposal. Each element's binding energies are tied to one measured line, so the functionals' agreement on their size shows little, and it's their changes between members that test them. The runs have a frozen core, and on our test molecules r²SCAN's 2p shifts of Al, Si, P and S were on average 6 to 7% larger than all-electron PySCF's, by up to 0.6 eV, and some metals' were off by as large a share or more. A small shift whose initial- and final-state parts nearly cancel can be off by a larger one. A member with unlike atoms of an element gives the sort that its note names. Unless the quantity names an element, that atom can be of another element from one member to the next, as the one that binds comes first. Outside metals each face has its own zero, its vacuum level, so a change of binding energy between faces includes that of their potentials, and spectra wouldn't show it as it stands. Members can differ in their site and coverage, and their own records have the known errors."], "members": [{"member": "amorphous SiO₂ with 4.1 OH per nm²", "note": "2p3/2 of Si in C6H14NSi, bonded to N and 2 C, and to O of the surface; its sort is unchecked against measurements", "r²SCAN": 107.02, "HSE06": 107.06, "PBEsol": 106.93}, {"member": "α-cristobalite SiO₂(101) with 4.9 single silanols per nm²", "note": "2p3/2 of Si in C6H14NSi, bonded to N and 2 C, and to O of the surface; its sort is unchecked against measurements", "r²SCAN": 106.98, "HSE06": 107.02, "PBEsol": 106.9}], "agreement": {"margin": 0.1, "all methods": {"on_each_member's_sign": {"agree": 2, "disagree": 0}, "on_each_pair's_order": {"agree": 0, "disagree": 0, "too_close_to_tell": 1}}, "HSE06 against r²SCAN": {"on_each_member's_sign": {"agree": 2, "disagree": 0}, "on_each_pair's_order": {"agree": 0, "disagree": 0, "too_close_to_tell": 1}, "mean_difference": 0.04, "mean_absolute_difference_as_percent_of_the_mean_size": 0.0, "mean_absolute_difference_in_changes_between_members_as_percent_of_their_mean_size": null}, "PBEsol against r²SCAN": {"on_each_member's_sign": {"agree": 2, "disagree": 0}, "on_each_pair's_order": {"agree": 0, "disagree": 0, "too_close_to_tell": 1}, "mean_difference": -0.085, "mean_absolute_difference_as_percent_of_the_mean_size": 0.1, "mean_absolute_difference_in_changes_between_members_as_percent_of_their_mean_size": null}}}, {"quantity": "N 1s binding energy from the clean face's vacuum level, in eV", "methods_and_checks": ["Plane-wave PAW DFT in VASP 6.6.1, as the difference of total energies with and without a core hole, corrected on a surface for the hole's periodic images. Each functional takes the same structure, which r²SCAN+rVV10 in our DFT code relaxed, mostly from a learned potential's proposal. Each element's binding energies are tied to one measured line, so the functionals' agreement on their size shows little, and it's their changes between members that test them. The runs have a frozen core, and on our test molecules r²SCAN's 2p shifts of Al, Si, P and S were on average 6 to 7% larger than all-electron PySCF's, by up to 0.6 eV, and some metals' were off by as large a share or more. A small shift whose initial- and final-state parts nearly cancel can be off by a larger one. A member with unlike atoms of an element gives the sort that its note names. Unless the quantity names an element, that atom can be of another element from one member to the next, as the one that binds comes first. Outside metals each face has its own zero, its vacuum level, so a change of binding energy between faces includes that of their potentials, and spectra wouldn't show it as it stands. Members can differ in their site and coverage, and their own records have the known errors."], "members": [{"member": "amorphous SiO₂ with 4.1 OH per nm²", "note": "1s of N in C6H14NSi, bonded to 2 C and Si; its sort is unchecked against measurements", "r²SCAN": 404.2, "HSE06": 404.26, "PBEsol": 404.34}, {"member": "α-cristobalite SiO₂(101) with 4.9 single silanols per nm²", "note": "1s of N in C6H14NSi, bonded to 2 C and Si; its sort is unchecked against measurements", "r²SCAN": 404.27, "HSE06": 404.33, "PBEsol": 404.43}], "agreement": {"margin": 0.1, "all methods": {"on_each_member's_sign": {"agree": 2, "disagree": 0}, "on_each_pair's_order": {"agree": 0, "disagree": 0, "too_close_to_tell": 1}}, "HSE06 against r²SCAN": {"on_each_member's_sign": {"agree": 2, "disagree": 0}, "on_each_pair's_order": {"agree": 0, "disagree": 0, "too_close_to_tell": 1}, "mean_difference": 0.06, "mean_absolute_difference_as_percent_of_the_mean_size": 0.0, "mean_absolute_difference_in_changes_between_members_as_percent_of_their_mean_size": null}, "PBEsol against r²SCAN": {"on_each_member's_sign": {"agree": 2, "disagree": 0}, "on_each_pair's_order": {"agree": 0, "disagree": 0, "too_close_to_tell": 1}, "mean_difference": 0.15, "mean_absolute_difference_as_percent_of_the_mean_size": 0.0, "mean_absolute_difference_in_changes_between_members_as_percent_of_their_mean_size": null}}}, {"quantity": "C 1s binding energy from the clean face's vacuum level, in eV", "methods_and_checks": ["Plane-wave PAW DFT in VASP 6.6.1, as the difference of total energies with and without a core hole, corrected on a surface for the hole's periodic images. Each functional takes the same structure, which r²SCAN+rVV10 in our DFT code relaxed, mostly from a learned potential's proposal. Each element's binding energies are tied to one measured line, so the functionals' agreement on their size shows little, and it's their changes between members that test them. The runs have a frozen core, and on our test molecules r²SCAN's 2p shifts of Al, Si, P and S were on average 6 to 7% larger than all-electron PySCF's, by up to 0.6 eV, and some metals' were off by as large a share or more. A small shift whose initial- and final-state parts nearly cancel can be off by a larger one. A member with unlike atoms of an element gives the sort that its note names. Unless the quantity names an element, that atom can be of another element from one member to the next, as the one that binds comes first. Outside metals each face has its own zero, its vacuum level, so a change of binding energy between faces includes that of their potentials, and spectra wouldn't show it as it stands. Members can differ in their site and coverage, and their own records have the known errors."], "members": [{"member": "amorphous SiO₂ with 4.1 OH per nm²", "note": "1s of C in C6H14NSi, bonded to 2 H, N and C; its sort is unchecked against measurements", "r²SCAN": 291.01, "HSE06": 291.06, "PBEsol": 290.98}, {"member": "α-cristobalite SiO₂(101) with 4.9 single silanols per nm²", "note": "1s of C in C6H14NSi, bonded to 2 H, N and C; its sort is unchecked against measurements", "r²SCAN": 291.09, "HSE06": 291.14, "PBEsol": 291.09}], "agreement": {"margin": 0.1, "all methods": {"on_each_member's_sign": {"agree": 2, "disagree": 0}, "on_each_pair's_order": {"agree": 0, "disagree": 0, "too_close_to_tell": 1}}, "HSE06 against r²SCAN": {"on_each_member's_sign": {"agree": 2, "disagree": 0}, "on_each_pair's_order": {"agree": 0, "disagree": 0, "too_close_to_tell": 1}, "mean_difference": 0.05, "mean_absolute_difference_as_percent_of_the_mean_size": 0.0, "mean_absolute_difference_in_changes_between_members_as_percent_of_their_mean_size": null}, "PBEsol against r²SCAN": {"on_each_member's_sign": {"agree": 2, "disagree": 0}, "on_each_pair's_order": {"agree": 0, "disagree": 0, "too_close_to_tell": 1}, "mean_difference": -0.015, "mean_absolute_difference_as_percent_of_the_mean_size": 0.0, "mean_absolute_difference_in_changes_between_members_as_percent_of_their_mean_size": null}}}, {"quantity": "shift from the substrate's own line, of a surface atom that the species has changed, in eV", "methods_and_checks": ["Plane-wave PAW DFT in VASP 6.6.1, as the difference of total energies with and without a core hole, corrected on a surface for the hole's periodic images. Each functional takes the same structure, which r²SCAN+rVV10 in our DFT code relaxed, mostly from a learned potential's proposal. Each element's binding energies are tied to one measured line, so the functionals' agreement on their size shows little, and it's their changes between members that test them. The runs have a frozen core, and on our test molecules r²SCAN's 2p shifts of Al, Si, P and S were on average 6 to 7% larger than all-electron PySCF's, by up to 0.6 eV, and some metals' were off by as large a share or more. A small shift whose initial- and final-state parts nearly cancel can be off by a larger one. A member with unlike atoms of an element gives the sort that its note names. Unless the quantity names an element, that atom can be of another element from one member to the next, as the one that binds comes first. Outside metals each face has its own zero, its vacuum level, so a change of binding energy between faces includes that of their potentials, and spectra wouldn't show it as it stands. Members can differ in their site and coverage, and their own records have the known errors."], "members": [{"member": "amorphous SiO₂ with 4.1 OH per nm²", "note": "1s of surface O bonded to Si, and to Si of the species; its sort is unchecked against measurements", "r²SCAN": -0.39, "HSE06": -0.4, "PBEsol": -0.35}, {"member": "α-cristobalite SiO₂(101) with 4.9 single silanols per nm²", "note": "1s of surface O bonded to Si, and to Si of the species; its sort is unchecked against measurements", "r²SCAN": -0.32, "HSE06": -0.34, "PBEsol": -0.29}], "agreement": {"margin": 0.1, "all methods": {"on_each_member's_sign": {"agree": 2, "disagree": 0}, "on_each_pair's_order": {"agree": 0, "disagree": 0, "too_close_to_tell": 1}}, "HSE06 against r²SCAN": {"on_each_member's_sign": {"agree": 2, "disagree": 0}, "on_each_pair's_order": {"agree": 0, "disagree": 0, "too_close_to_tell": 1}, "mean_difference": -0.015, "mean_absolute_difference_as_percent_of_the_mean_size": 4.2, "mean_absolute_difference_in_changes_between_members_as_percent_of_their_mean_size": null}, "PBEsol against r²SCAN": {"on_each_member's_sign": {"agree": 2, "disagree": 0}, "on_each_pair's_order": {"agree": 0, "disagree": 0, "too_close_to_tell": 1}, "mean_difference": 0.035, "mean_absolute_difference_as_percent_of_the_mean_size": 9.9, "mean_absolute_difference_in_changes_between_members_as_percent_of_their_mean_size": null}}}]}